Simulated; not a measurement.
{"formula": "FeZn8", "space_group": "I4/mmm", "property": "magnetocrystalline anisotropy and orbital moments", "method": {"name": "r²SCAN with spin–orbit coupling, in the projected form, by second variation, summed by tetrahedra", "program": "dft", "known_error": "On 20 ferromagnetic metals in our tests, given their measured structures and orders, it had the measured easy direction for 16 and the anisotropy constant within a factor of two for 10, but another order can reverse its sign. r²SCAN has no unique form for spins that can tilt. On 60 random magnets with small cells, in the DFT code but with smearing, older PAW data and coarser k-meshes, the spin–orbit part in its multicollinear form, which we trust less, differed from the projected form's by a median of 21%, and had the other sign for 6. In the projected form, second variation came within 10% of self-consistent runs for 56 of the 58 of those that had both."}, "notes": ["The anisotropy is for 0 K, and includes the dipolar energy. We haven't tested the orbital moments against measurements.", "The remaining notes are on the crystal's structure and ground state.", "r²SCAN puts the magnetic metals Cr, Fe and Co too low in energy beside many of their compounds, so one that has been made can seem unstable, most of all where that element is among its competing phases.", "r²SCAN can give a metal moments that are too large, or that the real one lacks, and can choose the wrong order."], "caution": "The crystal's structure or ground state is in some doubt; see the notes after the results.", "values": {"anisotropy_constant_MJ_per_m3": 0.03, "anisotropy_energy_meV_per_magnetic_atom": 0.023, "easy_axis": "[110]", "hard_axis": "c", "direction_is_clear_of_the_k_point_error": true, "orbital_moments_μB": {"spins along [110]": {"Fe": 0.059}, "spins along [1 −1 0]": {"Fe": 0.058}}}, "structure": {"cell": {"a": 8.053, "c": 3.785}, "sites": [["Fe", "2a", 0, 0, 0], ["Zn", "8h", 0.3351, 0.3351, 0], ["Zn", "8i", 0.3321, 0, 0]], "relaxed_in": "r²SCAN", "starting_structure": "a calculated one from the Alexandria database"}, "ground_state": {"method": "r²SCAN", "program": "dft", "energy_above_hull_meV_per_atom": 39, "magnetic_order": "antiferromagnetic"}, "notes_on_the_results": {"notes": ["In the calculated order, spins are parallel out to 3.78 Å, and opposed in half of the Fe–Fe pairs at 6.00 Å and in none at 7.57 Å. The real crystal's pattern can be another.", "Spin–orbit coupling is added to the collinear state by second variation. In r²SCAN the spin moments within atomic spheres are Fe ±2.56 μB.", "The easiest direction is [110]. Spins along [1 −1 0] cost 0.0229 meV per magnetic atom more, and along c, the hardest, 0.0695. The barrier between the first two is K = 0.0300 MJ/m³, to within about 0.0020 from the k-points and how they are summed.", "In meV per magnetic atom, the energy along [1 −1 0] less that along [110] is made of +0.0028 from spin–orbit coupling in second variation with smearing, +0.0030 from removing the smearing and +0.0171 from the dipolar fields between the atoms (without a sample's shape). Half the change in each element's spin–orbit energy is Fe +0.0023, Zn +0.0014. That splits what two elements cause together equally between them, and would add up to the first part if second order were exact. The shares leave out what removing the smearing adds, so they are at best a rough guide to which element causes the anisotropy.", "Orbital moments are means over a site's atoms, projected on orthogonalised (Löwdin) atomic orbitals, in second variation, and positive where parallel to the atom's spin.", "The dipolar part is summed over the spin density of the run without spin–orbit coupling. It leaves out each atom's field on itself, taking an atom to be all the points that lie nearest to it. With touching spheres as the atoms, it would be +0.0169 meV per magnetic atom, in place of +0.0171.", "In its projected form, r²SCAN sees the spin density only along the direction that is being tested, so a tilt of the spins away from that direction has no exchange field.", "The finest k-mesh has 1,408 points. The directions' energies are summed on it by tetrahedra, which have no smearing but converge more slowly with the k-mesh. The density, the spin and orbital moments and the elements' shares have a Gaussian smearing of 0.1 eV. The PAW data and the cutoff, of 561 eV, are the defaults of the DFT code.", "The remaining notes are on the crystal's structure and ground state.", "The crystal's relaxation began in space group C2/m with 9 atoms in the primitive cell, and ended within 0.03 Å of the higher symmetry of space group I4/mmm.", "In its magnetic order, a distortion strains the crystal by up to 0.3%, which is averaged out in the structure that is given."]}, "run_times": {"this_property": ["r²SCAN single point (18 atoms, 176 k-points, spin-polarised): 41 s on 8 vCPUs (Intel Xeon).", "NumPy and SciPy, dipolar sum over the spin density: 9 s on 8 vCPUs (Intel Xeon).", "r²SCAN single point with force-theorem magnetic anisotropy, continued from the converged state, 2 runs (18 atoms, 176 k-points, spin-polarised): 2.6 min and 11 min (1,408-point k-mesh for the non-self-consistent bands) on 8 vCPUs (Intel Xeon).", "Together these used 1.9 vCPU-hours."]}}